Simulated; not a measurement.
{"formula": "Ca4ZnCoSi4O14", "space_group": "P-4", "property": "effective masses", "method": {"name": "r²SCAN+U without spin–orbit coupling or phonons, as the bare bands' conductivity masses, averaged over each edge's carriers at 300 K", "program": "The DFT code and BoltzTraP2 26.3.1"}, "notes": ["A carrier's mass is the harmonic mean over directions.", "The distance to the next band is the least at one k-point, among the states within 0.1 eV of the edge.", "A density-of-states mass is that of one band with both spins which would hold as many carriers.", "The moments are held in their order, which a real crystal may have lost at 300 K. Another order, even of nearly the same energy, can halve or double a heavy mass.", "Values are capped at 50 mₑ. A heavier mass is only rough, and the interpolation's noise can make it far too light.", "These masses can depend strongly on the U, and with the same U two codes differed by a quarter in one of our tests. Real carriers in such a crystal may hop as small polarons, which are left out.", "The remaining notes are on the crystal's structure and ground state.", "In our tests on oxides, the gap in r²SCAN with a U missed measured ones by 0.5 eV on average, and was about as often too wide as too narrow.", "r²SCAN+U can choose the wrong magnetic order, or give one to a crystal that really has none."], "caution": "Some of these results are doubtful; see the notes after them.", "structure": {"cell": {"a": 7.821, "c": 4.997}, "sites": [["Ca", "4h", 0.1682, 0.3311, 0.4977], ["Zn", "1a", 0, 0, 0], ["Co", "1c", 0.5, 0.5, 0], ["Si", "4h", 0.1403, 0.6414, 0.9321], ["O", "2g", 0, 0.5, 0.8157], ["O", "4h", 0.0807, 0.8148, 0.7785], ["O", "4h", 0.1424, 0.6419, 0.2517], ["O", "4h", 0.3137, 0.5834, 0.7768]], "relaxed_in": "r²SCAN+U (U = 2.3 eV on Co)", "starting_structure": "a calculated one from the Alexandria database"}, "values": {"electron_mass_mₑ": 0.49, "electron_masses_by_direction_mₑ": {"in the ab plane": 0.47, "along c": 0.55}, "electron_density_of_states_mass_mₑ": 0.34, "effective_density_of_conduction_states_at_300_K_per_cm3": 4.9e+18, "conduction_bottom_at": "Γ", "distance_to_the_next_conduction_band_of_its_spin_eV": 0.63, "distance_to_the_conduction_bottom_of_the_other_spin_eV": 0.05, "hole_mass_mₑ": 19, "hole_masses_by_direction_mₑ": {"in the ab plane": 13, "along c": "over 50"}, "hole_density_of_states_mass_mₑ": 8.5, "effective_density_of_valence_states_at_300_K_per_cm3": 6.2e+20, "valence_top_at": "M", "distance_to_the_next_valence_band_of_its_spin_eV": 0.19, "distance_to_the_valence_top_of_the_other_spin_eV": 0.82}, "ground_state": {"method": "r²SCAN+U", "program": "dft", "energy_above_hull_meV_per_atom": 11, "magnetic_order": "ferromagnetic", "kind_of_order_is_decided_in_this_method": false}, "notes_on_the_results": {"notes": ["Holes, whose edge lies at M: 13.4 mₑ in the ab plane and 110 along c, with a harmonic mean of 18.9. Their density-of-states mass, that of one band with both spins which would hold as many carriers as all their valleys do, is 8.48 mₑ. At the edge's own wavevector, the next band of its spin lies 0.29 eV lower. Among the states within 0.1 eV of the edge, that vertical distance falls to about 0.19 eV. The other spin's edge lies about 0.82 eV lower.", "The remaining notes are on the crystal's structure and ground state.", "The magnetic order is undecided, since the lowest states are too close to rank with confidence."], "on_the_method": {"known_error": "We have no test on magnets or on bands as narrow as its holes', whose masses depend strongly on the functional and the U, and whose real carriers often hop as small polarons."}}, "run_times": {"this_property": ["r²SCAN+U single point with band energies, 6 runs (24 atoms, 128 k-points, spin-polarised): from 32 s (bands at 24 k-points) to 1.9 min (bands at 320 k-points) on 16 vCPUs (AMD EPYC), summing to 7.2 min.", "BoltzTraP2, band interpolation and Boltzmann transport (24 atoms, 4 bands, 214 irreducible k-points): 7 s on 4 vCPUs (AMD EPYC).", "Together these used 1.9 vCPU-hours."]}}